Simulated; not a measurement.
{"formula": "CoNi2", "space_group": "I4_1/amd", "property": "optical response and colour of a metal", "method": {"name": "r²SCAN", "program": "dft", "known_error": "In our tests on 21 metals, its reflectance near 633 nm missed the measured one by 4 percentage points in the median, but by 19 to 28 in copper, TiN and AuAl₂, and in an earlier test by 38 in VN."}, "notes": ["The spectrum is that of independent particles, without local fields or spin–orbit coupling. The free electrons' damping isn't calculated, but taken as 0.1 eV. The transitions between bands are smeared by 0.1 eV, and their lifetimes, which would smooth peaks and dips, are left out.", "A reflectance is a flat surface's at normal incidence, and the colour is that of its mirror reflection in daylight. They and ε are means over polarisations. The film is free-standing and has that mean ε, and the sunlight is AM1.5G. The sphere is far smaller than the wavelength, and a value for a range is a mean over photon energy.", "These are the figures of the magnetic order that is given, and can change much with that order. The plasma energy and colour can be far off if the moments are false.", "The lowest plasmon is taken as the first energy at which ε₁ rises through zero with an ε₂ under 2, or under 5 if that zero is sharp. The strongest peak of energy loss can lie far higher. Over 8 eV ε₁ often grazes zero, so the plasmon can be many eV wide, and another zero could have counted. Its energy hasn't been tested against measurement.", "The remaining notes are on the crystal's structure and ground state.", "r²SCAN puts the magnetic metals Cr, Fe and Co too low in energy beside many of their compounds, so one that has been made can seem unstable, most of all where that element is among its competing phases.", "r²SCAN can give a metal moments that are too large, or that the real one lacks, and can choose the wrong order."], "values": {"unscreened_plasma_energy_of_free_electrons_eV": 6.68, "least_unscreened_plasma_energy_over_polarisations_eV": 6.51, "polarisation_of_plasmon_and_onset": "none, as they are those of the mean ε", "lowest_plasmon_eV": 11.62, "interband_onset_eV": null, "reflectance_percent": {"450 nm": 67, "550 nm": 65, "633 nm": 68, "650 nm": 68}, "permittivity_at_633_nm": {"ε1": -12, "ε2": 24}, "interband_ε2": {"0.5 eV": 82, "0.75 eV": 52, "1 eV": 37, "1.25 eV": 30, "1.5 eV": 27, "2 eV": 23, "3 eV": 13, "5 eV": 3.8}, "plasmonic_quality_−ε1/ε2_at_633_nm": 0.52, "colour_CIELAB": {"L*": 85, "a*": 1, "b*": -1, "C*": 2}, "sunlight_absorbed_by_an_opaque_piece_percent": 27, "daylight_through_a_10_nm_film_percent": 18, "width_of_hyperbolic_range_eV": 0.0, "absorption_of_a_small_sphere_in_water_um2_per_um3": {"400 to 700 nm": 12, "700 to 1350 nm": 3.5}, "mean_interband_ε2_from_800_to_2500_nm": 42}, "structure": {"origin_choice": 2, "cell": {"a": 3.524, "c": 20.503}, "sites": [["Co", "8e", 0, 0.25, 0.29], ["Ni", "8e", 0, 0.25, 0.1246], ["Ni", "8e", 0, 0.25, 0.7914]], "relaxed_in": "r²SCAN", "starting_structure": "a calculated one from the Alexandria database"}, "ground_state": {"method": "r²SCAN", "program": "dft", "energy_above_hull_meV_per_atom": 13, "magnetic_order": "ferromagnetic"}, "notes_on_the_results": {"notes": ["The free electrons' plasma energy is 6.68 eV (6.8 across c and 6.5 along c). The mean ε₁ first rises through zero at 6.02 eV, but with an ε₂ of 4.3 that is too damped to count as a plasmon. With such a loss a zero counts only if its width is under a fifth of its energy, and this one's width is 2.09 eV. The lowest zero that is sharp, or has little loss, is the plasmon at 11.62 eV.", "Up to 8 eV, the mean ε₂ of the transitions between bands has a local peak of 7.0 at 6.6 eV. It is already over 1 at 0.3 eV, the lowest energy that is looked at, so no onset is given. A clear window, in which it stays under 1 just above the plasmon, is looked for only where the plasmon lies under 5 eV.", "The absorption of a small sphere of it in water has no strong, clear peak between 0.5 and 5 eV, but rises to 131 μm² per μm³ by 5 eV. The sphere's plasmon needs ε₁ near −3.5 and a small ε₂.", "From 5.93 eV to 6.06 eV, ε₁ is negative for one polarisation and positive for another, and that is the widest of several such stretches. But to count as hyperbolic it has to be larger in size than ε₂ in both, and no such range is 0.05 eV wide. Within that stretch it comes nearest at 5.99 eV, where ε is −0.29 + 4.2i across c and 0.27 + 4.4i along c.", "The remaining notes are on the crystal's structure and ground state.", "Another structure of this formula, one from Alexandria in space group Immm, lies 8 meV per atom below the crystal."]}, "run_times": {"this_property": ["r²SCAN single point with independent-particle optics (12 atoms, 675 k-points, 218 bands, k·p interpolation between the k-points, spin-polarised): 2.5 min on 16 vCPUs (AMD EPYC)."]}}